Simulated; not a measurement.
{"fragment": "SiH4", "formula": "SiH4", "face": "NiSi₂(111)", "about": "Part of a network of reactions for the thermal atomic layer deposition of NiSi2 on itself. The slab was cut from the crystal at rev-vdW-DF2's lattice (a = 5.437 Å), and is 10.9 Å thick, with its lowest 50% of atoms held and Si outermost. In rev-vdW-DF2 it had the lowest surface energy of 18 endings of 9 low-index faces that aren't polar, each in its smallest cell, at chemical potentials midway between those of the film's equilibria with its two neighbouring solids. In rev-vdW-DF2's tests of this slab with Cl, CO and an adatom, a finer k-mesh than the energies' moved an energy of adsorption by up to 0.02 eV (2.5%), a wider cell (where the site was the same) by 0.009 eV (1.1%), and more held layers by 0.01 eV (1.2%), where the percentages are of those energies' mean size.", "method": "Plane-wave PAW DFT. rev-vdW-DF2 made the structures and vibrations, from starts that learned potentials proposed, and r²SCAN+rVV10, optB88-vdW and RPBE are single points on those structures. optB88-vdW is close kin to rev-vdW-DF2, so their agreement shows little, and RPBE has no dispersion, so it binds large fragments too weakly. A star marks what is adsorbed. Each fragment is alone in its cell on a clean face, where a film that grows is crowded and rough. Energies are electronic, with no zero-point energy unless they say so. The slab is Ni36Si72, with its lowest 54 atoms held, in a cell of 1.15 nm² by 30 Å, with a dipole correction. Its k-mesh is 2×2 shifted for structures and 3×3 shifted for energies, which are extrapolated from a Gaussian smearing of 0.2 eV. Each energy had a search for lower electronic states. rev-vdW-DF2's also tested for a magnet, and the other methods have spin only where it found one. Free molecules and solids were relaxed in rev-vdW-DF2 too, in cells and meshes of their own, and each method has one cutoff for them and the slab. Atoms count as bonded within 1.22 times the sum of their covalent radii plus 0.1 Å, and hollows of different stacking aren't told apart. Wavenumbers are with the slab held still, so by the reduced mass the stretch of a bond to one of its atoms is too low, by up to about half where that atom is much the lighter.", "search": "The learned potential PET-MAD relaxed 32 starts, which were made by bringing the free molecule down onto the face, so a form that lies behind a barrier isn't among them. It then tried 16 changes to the lowest. Another learned potential relaxed 96 more starts. DFT relaxed 5 of the proposed structures.", "known_errors": ["Against 9 binding energies of H, O and small molecules on Ru, Rh and Ir, derived from measurements, the mean absolute error was 0.33 eV (29% of the mean size) in rev-vdW-DF2, 0.49 (43%) in r²SCAN+rVV10, 0.33 (29%) in optB88-vdW and 0.29 (25%) in RPBE. In rev-vdW-DF2, all of them were too strong. RPBE's error is mostly that of NH₃ and two alkanes, which it binds too weakly or not at all. In rev-vdW-DF2, 7 differences between them of over 0.2 eV (0.61 on average) were 25% off, and 100% had the right sign. So rev-vdW-DF2 missed our pass mark (0.2 eV and 25%, with differences under 50% off and 85% right in sign). Trends between faces are barely tested. No measured case had a halogen, a precursor or a large ligand, or was on Mo or a compound.", "A random 75 early fragments were searched again, about three times as hard and from another seed. In rev-vdW-DF2 that found a state over 0.1 eV lower (3% of a mean formation energy) in 6 of them, by at most 0.8 eV. The larger ones among them had had about 50 to 65 starts on PET-MAD, where later ones have 112."], "adsorption_energy_eV": {"reaction": "SiH4(g) → SiH4*", "rev-vdW-DF2": -0.21, "r²SCAN+rVV10": -0.2, "optB88-vdW": -0.26, "RPBE": 0.09, "range": "0.35 eV, 184% of their mean size (0.06 eV without RPBE)", "signs": "differ, but only by RPBE's"}, "desorption": {"about": "Whole, by detailed balance with an ideal gas, assuming that every collision sticks with no barrier, on 15 sites a nm². It may react sooner. The adsorbate's atoms vibrate harmonically on a rigid slab, with imaginary modes and those under 50 cm⁻¹ raised to that, which understates the entropy of what is loosely bound.", "°C": [200, 300, 400], "rev-vdW-DF2_zero_point_change_on_adsorbing_eV": 0.03, "free_energy_of_adsorption_at_10_Pa_eV": {"rev-vdW-DF2": [0.73, 0.91, 1.09], "r²SCAN+rVV10": [0.73, 0.92, 1.09], "optB88-vdW": [0.68, 0.86, 1.04]}, "log10_rate_constant_per_s": {"rev-vdW-DF2": [12.0, 12.1, 12.2], "r²SCAN+rVV10": [12.0, 12.2, 12.3], "optB88-vdW": [11.4, 11.7, 11.9], "range": [0.6, 0.5, 0.4]}, "unbound_at_this_structure_or_too_weakly_bound_for_a_rate_in": ["RPBE"]}, "in_rev-vdW-DF2": {"bonded": "no bond to the slab", "bonds_to_the_slab_Å": "none, and the nearest contact is 3.51 Å", "own_bonds_Å": {"Si1–H2": 1.49, "Si1–H3": 1.49, "Si1–H4": 1.49, "Si1–H5": 1.49}, "bader_charge_e": -0.02, "bader_charges_e": {"Si1": 2.62, "H2": -0.66, "H3": -0.66, "H4": -0.66, "H5": -0.66}, "work_function_eV": {"clean": 4.74, "with_it": 4.7}, "largest_move_of_a_slab_atom_Å": 0.01, "wavenumbers_cm-1": "32 33 64 87 156 159 871 878 881 938 939 2155 2162 2163 2173", "structure_Å": "Si1 0.00 0.00 3.43; H2 0.00 0.00 4.92; H3 -0.01 -1.41 2.94; H4 1.22 0.69 2.93; H5 -1.21 0.71 2.93"}, "run_times": ["a search for a fragment's poses with the learned potential PET-MAD (113 atoms): 165 s on 16 vCPUs (AMD EPYC).", "relaxations with a learned potential, and not DFT (113 atoms): 8 s on one shared H100.", "rev-vdW-DF2 relaxation of a slab, 6 runs (108 to 113 atoms): 33 to 149 s each on 16 vCPUs (AMD EPYC).", "rev-vdW-DF2 single point on a slab, with a search for lower electronic states, 3 runs (108 to 113 atoms): 26 to 481 s each on 16 vCPUs (AMD EPYC).", "r²SCAN+rVV10 single point on a slab, with a search for lower electronic states, 2 runs (108 to 113 atoms): 154 to 253 s each on 16 vCPUs (AMD EPYC).", "optB88-vdW single point on a slab, with a search for lower electronic states, 2 runs (108 to 113 atoms): 47 to 103 s each on 16 vCPUs (AMD EPYC).", "RPBE single point on a slab, with a search for lower electronic states, 2 runs (108 to 113 atoms): 34 to 71 s each on 16 vCPUs (AMD EPYC, Intel Xeon).", "rev-vdW-DF2 force constants of an adsorbate by finite differences in the DFT code (113 atoms): 753 s on 16 vCPUs (AMD EPYC)."]}